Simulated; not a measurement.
{"material": "Si₀.₇₅Ge₀.₂₅/Si₀.₅₉₃₇₅Ge₀.₄₀₆₂₅ on Si₀.₉₀₆₂₅Sn₀.₀₉₃₇₅(001)", "family": "junctions of silicon, germanium and tin", "design": {"substrate": "Si0.90625Sn0.09375", "face": "001", "first": "Si0.75Ge0.25", "second": "Si0.59375Ge0.40625"}, "junction": "Si₀.₇₅Ge₀.₂₅/Si₀.₅₉₃₇₅Ge₀.₄₀₆₂₅ on Si₀.₉₀₆₂₅Sn₀.₀₉₃₇₅(001)", "substrate": "Si0.90625Sn0.09375", "face": "001", "method": "VASP. Each layer is strained to the substrate's lattice and relaxed in r²SCAN+rVV10. Its band edges are HSE06's, plus the shift that spin–orbit coupling gives the valence edge in r²SCAN. A superlattice of the two, relaxed in r²SCAN, lines them up. An alloy's conduction edge is the centre of its lowest unfolded valley. Its valence edge comes from the centre of its cell's three top levels, split again by the standard three-band formula, with its parents' calculated splitting under this strain and the cell's own strength of spin–orbit coupling.", "check_against_measurements": {"summary": "Against 19 measured junctions on (001), the barrier for holes missed by 0.10 eV on average, which passed narrowly. Most were measured by only one laboratory each, 17 have pure silicon as one side, and only three differ in tin, by up to 10%. The four barriers for electrons all join silicon to alloys with at most 35% germanium, so those in germanium-rich or tin alloys are unchecked, as are junctions of germanium with its tin alloys, the (110) face and the gaps.", "properties": {"barrier for holes": {"bar": "met", "least_change_taken_as_resolved": "0.2 eV"}, "barrier for electrons": {"bar": "missed, with only four measured junctions against the six needed, though those were 0.05 eV off on average", "least_change_taken_as_resolved": "0.2 eV"}}}, "limits": "The atoms are at rest and the interfaces abrupt. Each layer is taken as coherent and uniform, whether or not it could be grown so. This method's gaps are mostly too small, by up to about 0.3 eV in cubic III–V compounds, 0.5 in cubic II–VI ones and 0.9 in ZnO, so it can close a narrow gap that is really open. Against the centre of the top levels in cells of 256 atoms, in r²SCAN without spin–orbit coupling, an alloy's valence edge was mostly within 0.04 eV, but up to 0.12 too low in alloys of very unlike anions, whose highest, partly localised level lay up to 0.18 above it. The small cell also mixes the valleys, so the conduction edge can lie 0.3 eV above the cell's lowest level, and is then uncertain by about 0.1.", "definition": "A barrier is the step in energy that a carrier meets in passing from the first layer into the second, as the mean of the superlattice's two interfaces. For electrons it is the second layer's conduction edge less the first's, and for holes the first layer's valence edge less the second's.", "barriers_eV": {"HSE06": {"electrons": 0.147, "holes": -0.064}, "HSE06 with spin–orbit coupling": {"electrons": 0.147, "holes": -0.088}}, "alignment_as_calculated": "of type II, with electrons in the first layer and holes in the second, whose edges lie 0.80 eV apart, though its smaller barrier is near enough to zero for the method's error to change the type", "first_layer": {"material": "Si0.75Ge0.25", "cell": "one special quasirandom structure of 32 atoms", "unstrained_a_by_Vegards_law_A": 5.486, "mean_strain_in_plane_percent": 0.89, "strain_along_growth_axis_percent": -0.87, "mean_tensile_stress_in_plane_GPa": 1.7, "mean_bond_lengths_A": {"Ge–Ge": 2.439, "Si–Ge": 2.399, "Si–Si": 2.366}, "band_gap_eV": {"HSE06": 0.904, "HSE06 with spin–orbit coupling": 0.887}, "HSE06_valleys_above_conduction_edge_eV": {"Δ": [0.18, 0.18, 0.0], "X": [0.27, 0.3, 0.13], "L": [0.81, 0.82, 0.81, 0.82], "Γ": [2.16]}, "splitting_of_top_two_valence_bands_from_its_parents_under_this_strain_eV": 0.093, "small_cells_own_highest_level_above_the_valence_edge_eV": 0.004, "structure_before_relaxing": {"cell_A": [[7.828, 0.0, 0.0], [0.0, 7.828, 0.0], [0.0, 0.0, 10.881]], "symbols": ["Si", "Si", "Si", "Ge", "Ge", "Si", "Si", "Si", "Si", "Si", "Si", "Si", "Ge", "Si", "Ge", "Si", "Si", "Si", "Si", "Si", "Ge", "Si", "Si", "Si", "Si", "Ge", "Ge", "Si", "Si", "Ge", "Si", "Si"], "positions_A": [[0.0, 0.0, 0.68], [1.957, 0.0, 2.04], [1.957, 1.957, 3.4], [0.0, 1.957, 4.76], [0.0, 0.0, 6.12], [1.957, 0.0, 7.48], [1.957, 1.957, 8.841], [0.0, 1.957, 10.201], [0.0, 3.914, 0.68], [1.957, 3.914, 2.04], [1.957, 5.871, 3.4], [0.0, 5.871, 4.76], [0.0, 3.914, 6.12], [1.957, 3.914, 7.48], [1.957, 5.871, 8.841], [0.0, 5.871, 10.201], [3.914, 0.0, 0.68], [5.871, 0.0, 2.04], [5.871, 1.957, 3.4], [3.914, 1.957, 4.76], [3.914, 0.0, 6.12], [5.871, 0.0, 7.48], [5.871, 1.957, 8.841], [3.914, 1.957, 10.201], [3.914, 3.914, 0.68], [5.871, 3.914, 2.04], [5.871, 5.871, 3.4], [3.914, 5.871, 4.76], [3.914, 3.914, 6.12], [5.871, 3.914, 7.48], [5.871, 5.871, 8.841], [3.914, 5.871, 10.201]]}, "structure_after_relaxing": {"cell_A": [[7.828, 0.0, 0.0], [0.0, 7.828, 0.0], [0.0, 0.0, 10.876]], "symbols": ["Si", "Si", "Si", "Ge", "Ge", "Si", "Si", "Si", "Si", "Si", "Si", "Si", "Ge", "Si", "Ge", "Si", "Si", "Si", "Si", "Si", "Ge", "Si", "Si", "Si", "Si", "Ge", "Ge", "Si", "Si", "Ge", "Si", "Si"], "positions_A": [[0.004, 0.008, 0.686], [1.964, -0.003, 2.028], [1.985, 1.956, 3.356], [0.003, 1.948, 4.711], [0.004, -0.02, 6.147], [1.962, 0.024, 7.508], [1.961, 1.956, 8.846], [0.01, 1.954, 10.196], [0.024, 3.908, 0.659], [1.96, 3.917, 2.021], [1.961, 5.872, 3.378], [0.032, 5.878, 4.74], [0.026, 3.931, 6.117], [1.985, 3.889, 7.486], [1.965, 5.871, 8.853], [-0.016, 5.875, 10.222], [3.91, 0.004, 0.68], [5.863, 0.024, 2.016], [5.842, 1.936, 3.382], [3.909, 1.973, 4.732], [3.909, 0.007, 6.125], [5.866, -0.003, 7.524], [5.868, 1.937, 8.871], [3.905, 1.95, 10.201], [3.89, 3.911, 0.654], [5.867, 3.888, 2.008], [5.866, 5.892, 3.406], [3.881, 5.854, 4.76], [3.889, 3.907, 6.096], [5.841, 3.918, 7.502], [5.864, 5.892, 8.879], [3.932, 5.878, 10.227]]}}, "second_layer": {"material": "Si0.59375Ge0.40625", "cell": "one special quasirandom structure of 32 atoms", "unstrained_a_by_Vegards_law_A": 5.521, "mean_strain_in_plane_percent": 0.25, "strain_along_growth_axis_percent": -0.42, "mean_tensile_stress_in_plane_GPa": 0.7, "mean_bond_lengths_A": {"Ge–Ge": 2.435, "Si–Ge": 2.4, "Si–Si": 2.361}, "band_gap_eV": {"HSE06": 0.987, "HSE06 with spin–orbit coupling": 0.945}, "HSE06_valleys_above_conduction_edge_eV": {"Δ": [0.09, 0.09, 0.0], "X": [0.2, 0.19, 0.12], "L": [0.6, 0.58, 0.6, 0.58], "Γ": [1.74]}, "splitting_of_top_two_valence_bands_from_its_parents_under_this_strain_eV": 0.023, "small_cells_own_highest_level_above_the_valence_edge_eV": -0.002, "structure_before_relaxing": {"cell_A": [[7.828, 0.0, 0.0], [0.0, 7.828, 0.0], [0.0, 0.0, 11.016]], "symbols": ["Ge", "Si", "Si", "Si", "Ge", "Ge", "Si", "Si", "Ge", "Si", "Si", "Si", "Si", "Si", "Si", "Ge", "Ge", "Si", "Ge", "Si", "Si", "Ge", "Ge", "Ge", "Si", "Si", "Si", "Ge", "Si", "Ge", "Ge", "Si"], "positions_A": [[0.0, 0.0, 0.688], [1.957, 0.0, 2.065], [1.957, 1.957, 3.442], [0.0, 1.957, 4.819], [0.0, 0.0, 6.196], [1.957, 0.0, 7.573], [1.957, 1.957, 8.95], [0.0, 1.957, 10.327], [0.0, 3.914, 0.688], [1.957, 3.914, 2.065], [1.957, 5.871, 3.442], [0.0, 5.871, 4.819], [0.0, 3.914, 6.196], [1.957, 3.914, 7.573], [1.957, 5.871, 8.95], [0.0, 5.871, 10.327], [3.914, 0.0, 0.688], [5.871, 0.0, 2.065], [5.871, 1.957, 3.442], [3.914, 1.957, 4.819], [3.914, 0.0, 6.196], [5.871, 0.0, 7.573], [5.871, 1.957, 8.95], [3.914, 1.957, 10.327], [3.914, 3.914, 0.688], [5.871, 3.914, 2.065], [5.871, 5.871, 3.442], [3.914, 5.871, 4.819], [3.914, 3.914, 6.196], [5.871, 3.914, 7.573], [5.871, 5.871, 8.95], [3.914, 5.871, 10.327]]}, "structure_after_relaxing": {"cell_A": [[7.828, 0.0, 0.0], [0.0, 7.828, 0.0], [0.0, 0.0, 10.995]], "symbols": ["Ge", "Si", "Si", "Si", "Ge", "Ge", "Si", "Si", "Ge", "Si", "Si", "Si", "Si", "Si", "Si", "Ge", "Ge", "Si", "Ge", "Si", "Si", "Ge", "Ge", "Ge", "Si", "Si", "Si", "Ge", "Si", "Ge", "Ge", "Si"], "positions_A": [[0.015, 0.026, 0.713], [1.953, 0.003, 2.117], [1.967, 1.965, 3.441], [0.032, 1.989, 4.794], [0.014, -0.007, 6.131], [1.983, 0.0, 7.579], [1.937, 1.989, 8.93], [0.03, 1.962, 10.304], [0.011, 3.889, 0.718], [1.981, 3.912, 2.092], [1.936, 5.864, 3.42], [0.009, 5.838, 4.772], [0.038, 3.92, 6.153], [1.955, 3.913, 7.55], [1.989, 5.838, 8.923], [0.033, 5.866, 10.296], [3.899, -0.031, 0.72], [5.875, -0.02, 2.086], [5.859, 1.969, 3.448], [3.88, 1.961, 4.822], [3.9, 0.025, 6.156], [5.845, 0.004, 7.526], [5.893, 1.966, 8.95], [3.883, 1.991, 10.332], [3.902, 3.943, 0.724], [5.846, 3.935, 2.061], [5.892, 5.86, 3.425], [3.906, 5.867, 4.8], [3.878, 3.889, 6.175], [5.875, 3.909, 7.496], [5.836, 5.86, 8.943], [3.88, 5.837, 10.325]]}}, "superlattice_before_relaxing": {"cell_A": [[7.828, 0.0, 0.0], [0.0, 7.828, 0.0], [0.0, 0.0, 32.807]], "symbols": ["Si", "Si", "Si", "Ge", "Ge", "Si", "Si", "Si", "Si", "Si", "Si", "Si", "Ge", "Si", "Ge", "Si", "Si", "Si", "Si", "Si", "Ge", "Si", "Si", "Si", "Si", "Ge", "Ge", "Si", "Si", "Ge", "Si", "Si", "Si", "Si", "Si", "Ge", "Si", "Si", "Si", "Si", "Si", "Si", "Si", "Si", "Si", "Ge", "Ge", "Si", "Ge", "Si", "Si", "Si", "Ge", "Ge", "Si", "Si", "Ge", "Si", "Si", "Si", "Si", "Si", "Si", "Ge", "Ge", "Si", "Ge", "Si", "Si", "Ge", "Ge", "Ge", "Si", "Si", "Si", "Ge", "Si", "Ge", "Ge", "Si", "Ge", "Si", "Si", "Si", "Ge", "Si", "Si", "Si", "Ge", "Si", "Ge", "Si", "Si", "Si", "Si", "Ge"], "positions_A": [[0.004, 0.008, 0.686], [1.964, 7.825, 2.028], [1.985, 1.956, 3.356], [0.003, 1.948, 4.711], [0.004, 7.808, 6.147], [1.962, 0.024, 7.508], [1.961, 1.956, 8.846], [0.01, 1.954, 10.196], [0.024, 3.908, 0.659], [1.96, 3.917, 2.021], [1.961, 5.872, 3.378], [0.032, 5.878, 4.74], [0.026, 3.931, 6.117], [1.985, 3.889, 7.486], [1.965, 5.871, 8.853], [7.811, 5.875, 10.222], [3.91, 0.004, 0.68], [5.863, 0.024, 2.016], [5.842, 1.936, 3.382], [3.909, 1.973, 4.732], [3.909, 0.007, 6.125], [5.866, 7.825, 7.524], [5.868, 1.937, 8.871], [3.905, 1.95, 10.201], [3.89, 3.911, 0.654], [5.867, 3.888, 2.008], [5.866, 5.892, 3.406], [3.881, 5.854, 4.76], [3.889, 3.907, 6.096], [5.841, 3.918, 7.502], [5.864, 5.892, 8.879], [3.932, 5.878, 10.227], [0.004, 0.008, 11.562], [1.964, 7.825, 12.904], [1.985, 1.956, 14.232], [0.003, 1.948, 15.587], [0.024, 3.908, 11.535], [1.96, 3.917, 12.898], [1.961, 5.872, 14.254], [0.032, 5.878, 15.616], [3.91, 0.004, 11.557], [5.863, 0.024, 12.892], [5.842, 1.936, 14.258], [3.909, 1.973, 15.608], [3.89, 3.911, 11.53], [5.867, 3.888, 12.884], [5.866, 5.892, 14.282], [3.881, 5.854, 15.636], [0.015, 0.026, 17.027], [1.953, 0.003, 18.431], [1.967, 1.965, 19.755], [0.032, 1.989, 21.108], [0.014, 7.82, 22.445], [1.983, 0.0, 23.893], [1.937, 1.989, 25.244], [0.03, 1.962, 26.618], [0.011, 3.889, 17.033], [1.981, 3.912, 18.406], [1.936, 5.864, 19.734], [0.009, 5.838, 21.086], [0.038, 3.92, 22.467], [1.955, 3.913, 23.864], [1.989, 5.838, 25.237], [0.033, 5.866, 26.61], [3.899, 7.797, 17.034], [5.875, 7.808, 18.4], [5.859, 1.969, 19.762], [3.88, 1.961, 21.136], [3.9, 0.025, 22.47], [5.845, 0.004, 23.841], [5.893, 1.966, 25.264], [3.883, 1.991, 26.646], [3.902, 3.943, 17.039], [5.846, 3.935, 18.375], [5.892, 5.86, 19.739], [3.906, 5.867, 21.114], [3.878, 3.889, 22.489], [5.875, 3.909, 23.81], [5.836, 5.86, 25.257], [3.88, 5.837, 26.639], [0.015, 0.026, 28.022], [1.953, 0.003, 29.427], [1.967, 1.965, 30.751], [0.032, 1.989, 32.103], [0.011, 3.889, 28.028], [1.981, 3.912, 29.401], [1.936, 5.864, 30.73], [0.009, 5.838, 32.082], [3.899, 7.797, 28.029], [5.875, 7.808, 29.396], [5.859, 1.969, 30.757], [3.88, 1.961, 32.131], [3.902, 3.943, 28.034], [5.846, 3.935, 29.37], [5.892, 5.86, 30.735], [3.906, 5.867, 32.109]]}, "superlattice_after_relaxing": {"cell_A": [[7.828, 0.0, 0.0], [0.0, 7.828, 0.0], [0.0, 0.0, 32.807]], "symbols": ["Si", "Si", "Si", "Ge", "Ge", "Si", "Si", "Si", "Si", "Si", "Si", "Si", "Ge", "Si", "Ge", "Si", "Si", "Si", "Si", "Si", "Ge", "Si", "Si", "Si", "Si", "Ge", "Ge", "Si", "Si", "Ge", "Si", "Si", "Si", "Si", "Si", "Ge", "Si", "Si", "Si", "Si", "Si", "Si", "Si", "Si", "Si", "Ge", "Ge", "Si", "Ge", "Si", "Si", "Si", "Ge", "Ge", "Si", "Si", "Ge", "Si", "Si", "Si", "Si", "Si", "Si", "Ge", "Ge", "Si", "Ge", "Si", "Si", "Ge", "Ge", "Ge", "Si", "Si", "Si", "Ge", "Si", "Ge", "Ge", "Si", "Ge", "Si", "Si", "Si", "Ge", "Si", "Si", "Si", "Ge", "Si", "Ge", "Si", "Si", "Si", "Si", "Ge"], "positions_A": [[0.005, 0.004, 0.666], [1.961, 7.823, 2.021], [1.981, 1.955, 3.35], [0.001, 1.948, 4.707], [0.002, 7.808, 6.147], [1.962, 0.024, 7.509], [1.962, 1.956, 8.849], [0.011, 1.954, 10.201], [0.032, 3.913, 0.642], [1.956, 3.92, 2.022], [1.96, 5.874, 3.377], [0.03, 5.878, 4.737], [0.025, 3.932, 6.116], [1.986, 3.889, 7.486], [1.966, 5.871, 8.857], [7.812, 5.875, 10.23], [3.907, 0.017, 0.677], [5.865, 0.023, 2.001], [5.844, 1.937, 3.369], [3.91, 1.973, 4.723], [3.911, 0.008, 6.122], [5.865, 7.825, 7.528], [5.867, 1.936, 8.877], [3.904, 1.949, 10.206], [3.88, 3.9, 0.655], [5.87, 3.89, 1.99], [5.866, 5.893, 3.396], [3.883, 5.855, 4.756], [3.89, 3.906, 6.093], [5.84, 3.918, 7.505], [5.864, 5.892, 8.886], [3.932, 5.879, 10.235], [0.005, 0.01, 11.57], [1.965, 7.827, 12.918], [1.988, 1.96, 14.248], [0.005, 1.951, 15.603], [0.024, 3.905, 11.543], [1.962, 3.915, 12.904], [1.961, 5.867, 14.262], [0.034, 5.874, 15.626], [3.909, 0.005, 11.566], [5.863, 0.026, 12.9], [5.84, 1.933, 14.275], [3.909, 1.973, 15.632], [3.891, 3.91, 11.537], [5.867, 3.886, 12.895], [5.868, 5.895, 14.291], [3.881, 5.852, 15.643], [0.013, -0.023, 17.034], [1.959, 0.004, 18.425], [1.963, 1.967, 19.743], [0.033, 1.99, 21.1], [0.015, 7.817, 22.434], [1.984, 0.001, 23.889], [1.937, 1.991, 25.243], [0.031, 1.965, 26.619], [0.008, 3.935, 17.018], [1.988, 3.909, 18.381], [1.948, 5.859, 19.72], [0.011, 5.834, 21.067], [0.039, 3.922, 22.458], [1.954, 3.912, 23.858], [1.989, 5.836, 25.236], [0.033, 5.865, 26.612], [3.902, 7.825, 17.019], [5.87, 7.802, 18.4], [5.864, 1.971, 19.748], [3.88, 1.963, 21.121], [3.899, 0.028, 22.462], [5.844, 0.004, 23.835], [5.894, 1.967, 25.263], [3.883, 1.995, 26.652], [3.907, 3.914, 16.994], [5.841, 3.939, 18.358], [5.88, 5.856, 19.735], [3.903, 5.865, 21.116], [3.877, 3.885, 22.484], [5.875, 3.908, 23.805], [5.834, 5.859, 25.256], [3.878, 5.834, 26.644], [0.016, 0.028, 28.02], [1.952, 0.003, 29.427], [1.964, 1.954, 30.762], [0.03, 1.956, 32.122], [0.012, 3.888, 28.035], [1.974, 3.914, 29.424], [1.926, 5.876, 30.746], [0.001, 5.874, 32.116], [3.898, 7.796, 28.031], [5.876, 7.809, 29.391], [5.861, 1.959, 30.765], [3.88, 1.953, 32.137], [3.901, 3.944, 28.053], [5.853, 3.936, 29.386], [5.901, 5.871, 30.738], [3.912, 5.878, 32.098]]}, "run_times": ["r²SCAN+rVV10 relaxation of a strained layer in VASP, 2 runs (32 atoms): 799 to 1,015 s each on 16 vCPUs (AMD EPYC, Intel Xeon).", "r²SCAN and HSE06 levels of a strained layer in VASP, 2 runs (32 atoms): 813 to 1,702 s each on 16 vCPUs (AMD EPYC, Intel Xeon).", "r²SCAN levels of a strained layer, without and with spin–orbit coupling, in VASP, 2 runs (32 atoms): 397 to 432 s each on 16 vCPUs (Intel Xeon).", "r²SCAN relaxation of the superlattice in VASP (96 atoms): 521 s on 60 vCPUs (AMD EPYC)."]}